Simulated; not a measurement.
{"formula": "SrBiSe3", "space_group": "P2_12_12_1", "property": "effective masses", "method": {"name": "r²SCAN+rVV10 without spin–orbit coupling or phonons, as the bare bands' conductivity masses, averaged over each edge's carriers at 300 K", "program": "The DFT code and BoltzTraP2 26.3.1", "known_error": "In our tests on two lead chalcogenides, of whose gaps spin–orbit coupling takes much, masses without it were about four times the measured ones or more."}, "notes": ["A carrier's mass is the harmonic mean over directions.", "The distance to the next band is the least at one k-point, among the states within 0.1 eV of the edge.", "The remaining notes are on the crystal's structure and ground state.", "The ground state's band edges weren't searched for again with spin–orbit coupling, so its gap with that may be too wide. The ground state's two gaps alone don't show whether spin–orbit coupling has inverted the bands.", "Without spin–orbit coupling, the gap in r²SCAN+rVV10 of a compound of Pb, Bi or Po can be far wider than the real one, as it is in PbTe and Bi₂Te₃.", "With spin–orbit coupling a gap in r²SCAN+rVV10 is usually too narrow, unless the bands are inverted, so it needn't be nearer the real one than the gap without."], "caution": "Some of these results are doubtful; see the notes after them.", "structure": {"cell": {"a": 4.228, "b": 15.819, "c": 33.517}, "sites": [["Sr", "4a", 0.1975, 0.0332, 0.0768], ["Sr", "4a", 0.2292, 0.9609, 0.2073], ["Sr", "4a", 0.226, 0.1182, 0.9533], ["Sr", "4a", 0.2403, 0.1866, 0.8266], ["Bi", "4a", 0.228, 0.7997, 0.7722], ["Bi", "4a", 0.2265, 0.7007, 0.8903], ["Bi", "4a", 0.2264, 0.5533, 0.1393], ["Bi", "4a", 0.2271, 0.6296, 0.0153], ["Se", "4a", 0.0989, 0.3061, 0.9079], ["Se", "4a", 0.2019, 0.6368, 0.2763], ["Se", "4a", 0.2056, 0.7576, 0.166], ["Se", "4a", 0.2059, 0.8324, 0.0485], ["Se", "4a", 0.2141, 0.5395, 0.8631], ["Se", "4a", 0.2134, 0.4683, 0.9916], ["Se", "4a", 0.2156, 0.8984, 0.9281], ["Se", "4a", 0.2254, 0.3932, 0.1146], ["Se", "4a", 0.2243, 0.9795, 0.8083], ["Se", "4a", 0.2373, 0.167, 0.1474], ["Se", "4a", 0.2426, 0.639, 0.7405], ["Se", "4a", 0.2551, 0.7724, 0.5364]], "relaxed_in": "r²SCAN+rVV10", "starting_structure": "a calculated one from the Materials Project"}, "values": {"electron_mass_mₑ": 0.39, "electron_masses_by_direction_mₑ": {"along a": 0.14, "along c": 1.6, "along b": 7.2}, "electron_density_of_states_mass_mₑ": 0.8, "effective_density_of_conduction_states_at_300_K_per_cm3": 1.8e+19, "conduction_bottom_at": "Γ", "distance_to_the_next_conduction_band_eV": 0.0, "hole_mass_mₑ": 1.4, "hole_masses_by_direction_mₑ": {"along b": 0.83, "along a": 1.2, "along c": 6.1}, "hole_density_of_states_mass_mₑ": 1.6, "effective_density_of_valence_states_at_300_K_per_cm3": 5.2e+19, "valence_top_at": "Γ", "distance_to_the_next_valence_band_eV": 0.0}, "ground_state": {"method": "r²SCAN+rVV10", "program": "dft", "energy_above_hull_meV_per_atom": 0, "magnetic_order": "none"}, "notes_on_the_results": {"notes": ["Spin–orbit coupling, which is left out, takes much of r²SCAN+rVV10's gap, so the real masses may be far from these, and even several times lighter."]}, "run_times": {"this_property": ["r²SCAN+rVV10 single point with band energies, 9 runs (80 atoms, 16 k-points): from 59 s (bands at 1 k-point) to 52 min (bands at 160 k-points) on 16 vCPUs, summing to 2.7 h.", "BoltzTraP2, band interpolation and Boltzmann transport (80 atoms, 17 bands, 476 irreducible k-points): 4 s on 4 vCPUs (Intel Xeon).", "Together these used 44 vCPU-hours."]}}